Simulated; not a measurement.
{"series": "A free film of a compound in the phase monoclinic (P2₁/c) with (010) faces, 6 layers of cations thick, at its crystal's own lattice, with 2 × (O added as a peroxide) on each face of the cell", "what_changes": "the compound", "about": "These values are gathered from the members' own records, and the series may have further members that aren't given here. A pair of members is compared in the methods that have both. The methods disagree on it if two put it in opposite orders, each by more than any stated margin, and it's otherwise too close to tell if one is within that margin. Signs are counted likewise. A percentage is null where the mean size is within the margin. Agreement between methods doesn't show that they're right.", "quantities": [{"quantity": "the mean surface energy of its two faces, against free O2 at 0 K, in J/m²", "methods_and_checks": ["Single points, in VASP unless another code is named, on r²SCAN+rVV10 structures that the learned potential PET-MAD searched, at 0 K with static nuclei. One-shot HSE06 is HSE06's energy and levels on r²SCAN+rVV10's orbitals, without self-consistency. It hasn't been checked against measurements. A search with twice the effort, from another seed, found a lower form, by over 0.02 J/m², in 3 of 34 films with an ending or moved ions that keep their phase. The largest gain was 0.09 J/m², or 8% of their mean surface energy. The records give the forms so found, but a film with no such start may have missed as much."], "members": [{"member": "HfO2", "note": "A triplet of the film was tried, and didn't converge.", "r²SCAN+rVV10": 1.728, "r²SCAN": 1.653, "PBEsol": 1.388, "LDA": 1.24, "one-shot HSE06": 1.744, "HSE06": 1.742}, {"member": "ZrO2", "r²SCAN+rVV10": 1.52, "r²SCAN": 1.451, "PBEsol": 1.193, "LDA": 1.052, "one-shot HSE06": 1.548, "HSE06": 1.535}, {"member": "Hf0.5Zr0.5O2", "r²SCAN+rVV10": 1.617, "r²SCAN": 1.545, "PBEsol": 1.285, "LDA": 1.138, "one-shot HSE06": 1.641, "HSE06": 1.632}], "agreement": {"margin": 0.02, "all methods": {"on_each_member's_sign": {"agree": 3, "disagree": 0}, "on_each_pair's_order": {"agree": 3, "disagree": 0}}, "r²SCAN against r²SCAN+rVV10": {"on_each_member's_sign": {"agree": 3, "disagree": 0}, "on_each_pair's_order": {"agree": 3, "disagree": 0}, "mean_difference": -0.072, "mean_absolute_difference_as_percent_of_the_mean_size": 4.4, "mean_absolute_difference_in_changes_between_members_as_percent_of_their_mean_size": 2.9}, "PBEsol against r²SCAN+rVV10": {"on_each_member's_sign": {"agree": 3, "disagree": 0}, "on_each_pair's_order": {"agree": 3, "disagree": 0}, "mean_difference": -0.333, "mean_absolute_difference_as_percent_of_the_mean_size": 20.5, "mean_absolute_difference_in_changes_between_members_as_percent_of_their_mean_size": 6.3}, "LDA against r²SCAN+rVV10": {"on_each_member's_sign": {"agree": 3, "disagree": 0}, "on_each_pair's_order": {"agree": 3, "disagree": 0}, "mean_difference": -0.478, "mean_absolute_difference_as_percent_of_the_mean_size": 29.5, "mean_absolute_difference_in_changes_between_members_as_percent_of_their_mean_size": 9.6}, "one-shot HSE06 against r²SCAN+rVV10": {"on_each_member's_sign": {"agree": 3, "disagree": 0}, "on_each_pair's_order": {"agree": 3, "disagree": 0}, "mean_difference": 0.0227, "mean_absolute_difference_as_percent_of_the_mean_size": 1.4, "mean_absolute_difference_in_changes_between_members_as_percent_of_their_mean_size": 5.8}, "HSE06 against r²SCAN+rVV10": {"on_each_member's_sign": {"agree": 3, "disagree": 0}, "on_each_pair's_order": {"agree": 3, "disagree": 0}, "mean_difference": 0.0147, "mean_absolute_difference_as_percent_of_the_mean_size": 0.9, "mean_absolute_difference_in_changes_between_members_as_percent_of_their_mean_size": 0.5}}}, {"quantity": "the film's energy over the compound's usual crystal, against free O2 at 0 K, in meV per cation", "methods_and_checks": ["Single points, in VASP unless another code is named, on r²SCAN+rVV10 structures that the learned potential PET-MAD searched, at 0 K with static nuclei. One-shot HSE06 is HSE06's energy and levels on r²SCAN+rVV10's orbitals, without self-consistency. It hasn't been checked against measurements. A search with twice the effort, from another seed, found a lower form, by over 0.02 J/m², in 3 of 34 films with an ending or moved ions that keep their phase. The largest gain was 0.09 J/m², or 8% of their mean surface energy. The records give the forms so found, but a film with no such start may have missed as much."], "members": [{"member": "HfO2", "note": "A triplet of the film was tried, and didn't converge.", "r²SCAN+rVV10": 473.6, "r²SCAN": 453.1, "PBEsol": 380.5, "LDA": 339.8, "one-shot HSE06": 478.0, "HSE06": 477.4}, {"member": "ZrO2", "r²SCAN+rVV10": 423.7, "r²SCAN": 404.5, "PBEsol": 332.6, "LDA": 293.2, "one-shot HSE06": 431.7, "HSE06": 427.8}, {"member": "Hf0.5Zr0.5O2", "r²SCAN+rVV10": 446.7, "r²SCAN": 426.9, "PBEsol": 355.1, "LDA": 314.4, "one-shot HSE06": 453.4, "HSE06": 451.1}], "agreement": {"margin": 3.0, "all methods": {"on_each_member's_sign": {"agree": 3, "disagree": 0}, "on_each_pair's_order": {"agree": 3, "disagree": 0}}, "r²SCAN against r²SCAN+rVV10": {"on_each_member's_sign": {"agree": 3, "disagree": 0}, "on_each_pair's_order": {"agree": 3, "disagree": 0}, "mean_difference": -19.8, "mean_absolute_difference_as_percent_of_the_mean_size": 4.4, "mean_absolute_difference_in_changes_between_members_as_percent_of_their_mean_size": 2.6}, "PBEsol against r²SCAN+rVV10": {"on_each_member's_sign": {"agree": 3, "disagree": 0}, "on_each_pair's_order": {"agree": 3, "disagree": 0}, "mean_difference": -91.9, "mean_absolute_difference_as_percent_of_the_mean_size": 20.5, "mean_absolute_difference_in_changes_between_members_as_percent_of_their_mean_size": 4.0}, "LDA against r²SCAN+rVV10": {"on_each_member's_sign": {"agree": 3, "disagree": 0}, "on_each_pair's_order": {"agree": 3, "disagree": 0}, "mean_difference": -132.0, "mean_absolute_difference_as_percent_of_the_mean_size": 29.5, "mean_absolute_difference_in_changes_between_members_as_percent_of_their_mean_size": 6.6}, "one-shot HSE06 against r²SCAN+rVV10": {"on_each_member's_sign": {"agree": 3, "disagree": 0}, "on_each_pair's_order": {"agree": 3, "disagree": 0}, "mean_difference": 6.37, "mean_absolute_difference_as_percent_of_the_mean_size": 1.4, "mean_absolute_difference_in_changes_between_members_as_percent_of_their_mean_size": 7.2}, "HSE06 against r²SCAN+rVV10": {"on_each_member's_sign": {"agree": 3, "disagree": 0}, "on_each_pair's_order": {"agree": 3, "disagree": 0}, "mean_difference": 4.1, "mean_absolute_difference_as_percent_of_the_mean_size": 0.9, "mean_absolute_difference_in_changes_between_members_as_percent_of_their_mean_size": 1.2}}}, {"quantity": "the film's gap, in eV", "methods_and_checks": ["Single points, in VASP unless another code is named, on r²SCAN+rVV10 structures that the learned potential PET-MAD searched, at 0 K with static nuclei. One-shot HSE06 is HSE06's energy and levels on r²SCAN+rVV10's orbitals, without self-consistency. The crystals' ionisation energies in HSE06, one-shot or self-consistent, against 9 from photoemission on oxides and GaN: 7% off on average (our mark is 10%), and 3 are too large in size; the changes between them are 71% off (mark 50%), and 24 of 27 go the right way. This missed our marks. A search with twice the effort, from another seed, found a lower form, by over 0.02 J/m², in 3 of 34 films with an ending or moved ions that keep their phase. The largest gain was 0.09 J/m², or 8% of their mean surface energy. The records give the forms so found, but a film with no such start may have missed as much. One-shot gaps are wider than self-consistent ones by 10% in TiO2, 32% in CeO2, and within 5% of them in our other compounds that had both."], "members": [{"member": "HfO2", "note": "A triplet of the film was tried, and didn't converge.", "r²SCAN+rVV10": 3.83, "one-shot HSE06": 5.47, "HSE06": 5.25}, {"member": "ZrO2", "r²SCAN+rVV10": 3.49, "one-shot HSE06": 4.85, "HSE06": 4.72}, {"member": "Hf0.5Zr0.5O2", "r²SCAN+rVV10": 3.63, "one-shot HSE06": 5.01, "HSE06": 4.87}], "agreement": {"margin": 0.05, "all methods": {"on_each_member's_sign": {"agree": 3, "disagree": 0}, "on_each_pair's_order": {"agree": 3, "disagree": 0}}, "one-shot HSE06 against r²SCAN+rVV10": {"on_each_member's_sign": {"agree": 3, "disagree": 0}, "on_each_pair's_order": {"agree": 3, "disagree": 0}, "mean_difference": 1.46, "mean_absolute_difference_as_percent_of_the_mean_size": 40.0, "mean_absolute_difference_in_changes_between_members_as_percent_of_their_mean_size": 82.4}, "HSE06 against r²SCAN+rVV10": {"on_each_member's_sign": {"agree": 3, "disagree": 0}, "on_each_pair's_order": {"agree": 3, "disagree": 0}, "mean_difference": 1.3, "mean_absolute_difference_as_percent_of_the_mean_size": 35.5, "mean_absolute_difference_in_changes_between_members_as_percent_of_their_mean_size": 55.9}}}, {"quantity": "the crystal's ionisation energy through the film's faces, as their mean, in eV", "methods_and_checks": ["Single points, in VASP unless another code is named, on r²SCAN+rVV10 structures that the learned potential PET-MAD searched, at 0 K with static nuclei. One-shot HSE06 is HSE06's energy and levels on r²SCAN+rVV10's orbitals, without self-consistency. The crystals' ionisation energies in HSE06, one-shot or self-consistent, against 9 from photoemission on oxides and GaN: 7% off on average (our mark is 10%), and 3 are too large in size; the changes between them are 71% off (mark 50%), and 24 of 27 go the right way. This missed our marks. A search with twice the effort, from another seed, found a lower form, by over 0.02 J/m², in 3 of 34 films with an ending or moved ions that keep their phase. The largest gain was 0.09 J/m², or 8% of their mean surface energy. The records give the forms so found, but a film with no such start may have missed as much. One-shot gaps are wider than self-consistent ones by 10% in TiO2, 32% in CeO2, and within 5% of them in our other compounds that had both."], "members": [{"member": "HfO2", "note": "A triplet of the film was tried, and didn't converge.", "r²SCAN+rVV10": 8.16, "one-shot HSE06": 8.9, "HSE06": 8.95}, {"member": "ZrO2", "r²SCAN+rVV10": 8.21, "one-shot HSE06": 8.94, "HSE06": 8.99}, {"member": "Hf0.5Zr0.5O2", "r²SCAN+rVV10": 8.18, "one-shot HSE06": 8.91, "HSE06": 8.97}], "agreement": {"margin": 0.05, "all methods": {"on_each_member's_sign": {"agree": 3, "disagree": 0}, "on_each_pair's_order": {"agree": 0, "disagree": 0, "too_close_to_tell": 3}}, "one-shot HSE06 against r²SCAN+rVV10": {"on_each_member's_sign": {"agree": 3, "disagree": 0}, "on_each_pair's_order": {"agree": 0, "disagree": 0, "too_close_to_tell": 3}, "mean_difference": 0.733, "mean_absolute_difference_as_percent_of_the_mean_size": 9.0, "mean_absolute_difference_in_changes_between_members_as_percent_of_their_mean_size": null}, "HSE06 against r²SCAN+rVV10": {"on_each_member's_sign": {"agree": 3, "disagree": 0}, "on_each_pair's_order": {"agree": 0, "disagree": 0, "too_close_to_tell": 3}, "mean_difference": 0.787, "mean_absolute_difference_as_percent_of_the_mean_size": 9.6, "mean_absolute_difference_in_changes_between_members_as_percent_of_their_mean_size": null}}}, {"quantity": "the energy of the change from the bare film, against free O2 at 0 K, in eV for each (O added as a peroxide)", "methods_and_checks": ["Single points, in VASP unless another code is named, on r²SCAN+rVV10 structures that the learned potential PET-MAD searched, at 0 K with static nuclei. One-shot HSE06 is HSE06's energy and levels on r²SCAN+rVV10's orbitals, without self-consistency. It hasn't been checked against measurements. A search with twice the effort, from another seed, found a lower form, by over 0.02 J/m², in 3 of 34 films with an ending or moved ions that keep their phase. The largest gain was 0.09 J/m², or 8% of their mean surface energy. The records give the forms so found, but a film with no such start may have missed as much."], "members": [{"member": "HfO2", "note": "A triplet of the film was tried, and didn't converge.", "r²SCAN+rVV10": -0.056, "r²SCAN": 0.074, "PBEsol": -0.074, "LDA": -0.406, "one-shot HSE06": 0.256, "HSE06": 0.256}, {"member": "ZrO2", "r²SCAN+rVV10": -0.069, "r²SCAN": 0.053, "PBEsol": -0.115, "LDA": -0.442, "one-shot HSE06": 0.212, "HSE06": 0.199}, {"member": "Hf0.5Zr0.5O2", "r²SCAN+rVV10": -0.059, "r²SCAN": 0.067, "PBEsol": -0.092, "LDA": -0.422, "one-shot HSE06": 0.236, "HSE06": 0.23}], "agreement": {"margin": 0.03, "all methods": {"on_each_member's_sign": {"agree": 0, "disagree": 3}, "on_each_pair's_order": {"agree": 0, "disagree": 0, "too_close_to_tell": 3}}, "r²SCAN against r²SCAN+rVV10": {"on_each_member's_sign": {"agree": 0, "disagree": 3}, "on_each_pair's_order": {"agree": 0, "disagree": 0, "too_close_to_tell": 3}, "mean_difference": 0.126, "mean_absolute_difference_as_percent_of_the_mean_size": 205.4, "mean_absolute_difference_in_changes_between_members_as_percent_of_their_mean_size": null}, "PBEsol against r²SCAN+rVV10": {"on_each_member's_sign": {"agree": 3, "disagree": 0}, "on_each_pair's_order": {"agree": 0, "disagree": 0, "too_close_to_tell": 3}, "mean_difference": -0.0323, "mean_absolute_difference_as_percent_of_the_mean_size": 52.7, "mean_absolute_difference_in_changes_between_members_as_percent_of_their_mean_size": null}, "LDA against r²SCAN+rVV10": {"on_each_member's_sign": {"agree": 3, "disagree": 0}, "on_each_pair's_order": {"agree": 0, "disagree": 0, "too_close_to_tell": 3}, "mean_difference": -0.362, "mean_absolute_difference_as_percent_of_the_mean_size": 590.2, "mean_absolute_difference_in_changes_between_members_as_percent_of_their_mean_size": null}, "one-shot HSE06 against r²SCAN+rVV10": {"on_each_member's_sign": {"agree": 0, "disagree": 3}, "on_each_pair's_order": {"agree": 0, "disagree": 0, "too_close_to_tell": 3}, "mean_difference": 0.296, "mean_absolute_difference_as_percent_of_the_mean_size": 482.6, "mean_absolute_difference_in_changes_between_members_as_percent_of_their_mean_size": null}, "HSE06 against r²SCAN+rVV10": {"on_each_member's_sign": {"agree": 0, "disagree": 3}, "on_each_pair's_order": {"agree": 0, "disagree": 0, "too_close_to_tell": 3}, "mean_difference": 0.29, "mean_absolute_difference_as_percent_of_the_mean_size": 472.3, "mean_absolute_difference_in_changes_between_members_as_percent_of_their_mean_size": null}}}, {"quantity": "the mean surface stress, in N/m", "methods_and_checks": ["Single points, in VASP unless another code is named, on r²SCAN+rVV10 structures that the learned potential PET-MAD searched, at 0 K with static nuclei. One-shot HSE06 is HSE06's energy and levels on r²SCAN+rVV10's orbitals, without self-consistency. It hasn't been checked against measurements. A search with twice the effort, from another seed, found a lower form, by over 0.02 J/m², in 3 of 34 films with an ending or moved ions that keep their phase. The largest gain was 0.09 J/m², or 8% of their mean surface energy. The records give the forms so found, but a film with no such start may have missed as much."], "members": [{"member": "HfO2", "note": "A triplet of the film was tried, and didn't converge.", "r²SCAN+rVV10": 2.11}, {"member": "ZrO2", "r²SCAN+rVV10": 1.95}, {"member": "Hf0.5Zr0.5O2", "r²SCAN+rVV10": 1.93}]}]}